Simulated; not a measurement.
{"formula": "LiBaP", "space_group": "P-6m2", "property": "band gap", "method": {"name": "HSE06, without phonons or spin–orbit coupling, but for the values that name the coupling", "program": "dft", "known_error": "In our tests on 150 semiconductors to which it gave 1 to 4 eV, HSE06 missed the measured gap by 0.3 eV on average, and was up to about 1 eV too narrow in ionic ones."}, "notes": ["The remaining notes are on the crystal's structure and ground state.", "A real form can lie above another if it is made at high pressure or temperature. DFT can also misrank two forms, as r²SCAN puts rutile above anatase, and hcp Co above bcc."], "caution": "The crystal's structure or ground state is in some doubt; see the notes after the results.", "values": {"band_gap_eV": 1.36, "gap_type": "direct", "valence_top_at": "Γ", "conduction_bottom_at": "Γ", "least_direct_gap_eV": 1.36, "band_gap_with_spin_orbit_eV": 1.36}, "structure": {"cell": {"a": 4.399, "c": 4.492}, "sites": [["Li", "1a", 0, 0, 0], ["Ba", "1d", "1/3", "2/3", 0.5], ["P", "1e", "2/3", "1/3", 0]], "relaxed_in": "r²SCAN+rVV10", "starting_structure": "a calculated one from the Materials Project"}, "ground_state": {"method": "r²SCAN+rVV10", "program": "dft", "energy_above_hull_meV_per_atom": 38, "band_gap_eV": 1.01, "magnetic_order": "none"}, "notes_on_the_results": {"notes": ["Spin–orbit coupling doesn't change the gap in r²SCAN on this structure, and so is taken not to change HSE06's.", "The remaining notes are on the crystal's structure and ground state.", "The crystal lies 38 meV per atom above another structure of this formula, one from the Materials Project in space group P6_3/mmc."]}, "run_times": {"this_property": ["HSE06 single point with band energies (3 atoms, 6×6×6 k-mesh, bands at 1 k-point): 8 s on 16 vCPUs (AMD EPYC).", "r²SCAN single point, 2 runs (3 atoms): 4 s (135 k-points) and 7 s (9×9×9 k-mesh) on 4 vCPUs (AMD EPYC).", "r²SCAN single point with band energies, 2 runs (3 atoms, 135 k-points): 4 s (bands at 3 k-points) and 8 s (bands at 88 k-points) on 4 vCPUs (AMD EPYC).", "r²SCAN+SOC single point with band energies (3 atoms, 135 k-points, with a search for the band edges over many further k-points): 12 s on 4 vCPUs (AMD EPYC).", "Together these used 4.5 vCPU-minutes.", "Of these, the runs added for a study of the band edges with spin–orbit coupling (methods run: r²SCAN, r²SCAN+SOC) used 2.3 vCPU-minutes.", "A calculation may also rest on runs that weren't added for it."]}}